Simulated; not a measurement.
{"formula": "Fe4Ni3Pd", "space_group": "Pmma", "property": "relaxed structure and formation energy", "method": {"name": "r²SCAN", "program": "dft", "known_error": "On magnetic metals in our tests, it missed measured formation enthalpies by 0.08 eV per atom and volumes by 2% on average. Its competing phases and elements may have used any of our builds. Put on one zero, their energies agreed within 0.13 meV per atom in nine of ten, but about one magnetic run in fifty ended in another state."}, "notes": ["A learned potential took the relaxation's first steps, and DFT finished it. No distortion of lower symmetry was looked for, except any that an order of spins or orbitals brings, so the crystal may be unstable against one.", "The hull is built from a list of measured and predicted phases of these elements, in the same method. Most of those were relaxed by a learned potential and then loosely by DFT, which in a few left the potential's cell as it was.", "In our tests the cohesive energies of 22 transition metals missed by 0.4 eV per atom on average, and a compound carries its elements' errors in proportion.", "The states at the Fermi level are averaged over about 0.1 eV.", "A label such as Fe1 counts that element's sites, in the structure's order.", "The formation energy is relative to ferromagnetic bcc Fe, ferromagnetic fcc Ni and fcc Pd (ferromagnetic in r²SCAN, unlike the real metal; the moments lower that metal by about 10 meV per Pd atom).", "Our list of phases has no other structure of this formula, so none was compared.", "r²SCAN puts the magnetic metals Cr, Fe and Co too low in energy beside many of their compounds, so one that has been made can seem unstable, most of all where that element is among its competing phases. In our tests, the formation energies of CoSb, Co₂P, Zr₂Co, HfCo₂, FeGe, FeSi and Cr₃Si lay about 0.1 to 0.2 eV per atom above measured ones, but those of Pt's alloys with Cr or Fe (CrPt₃, FePt, FePt₃ and Fe₃Pt) lay about as far below.", "r²SCAN can give a metal moments that are too large, or that the real one lacks, and can choose the wrong order."], "structure": {"cell": {"a": 8.343, "b": 5.14, "c": 4.42}, "sites": [["Fe", "4g", 0, 0.2399, 0], ["Fe", "4k", 0.25, 0.2383, 0.3373], ["Ni", "2c", 0, 0, 0.5], ["Ni", "2e", 0.25, 0, 0.8342], ["Ni", "2f", 0.25, 0.5, 0.8556], ["Pd", "2d", 0, 0.5, 0.5]], "relaxed_in": "r²SCAN", "before_relaxation": {"source": "a calculated one from the Alexandria database", "space_group": "Pmma", "cell": {"a": 8.362, "b": 5.137, "c": 4.467}, "sites": [["Fe", "4g", 0, 0.241, 0], ["Fe", "4k", 0.25, 0.2398, 0.3288], ["Ni", "2c", 0, 0, 0.5], ["Ni", "2e", 0.25, 0, 0.8308], ["Ni", "2f", 0.25, 0.5, 0.8491], ["Pd", "2d", 0, 0.5, 0.5]]}}, "values": {"formation_energy_eV_per_atom": -0.064, "energy_above_hull_meV_per_atom": 47, "cohesive_energy_eV_per_atom": 4.65, "band_gap_eV": 0.0, "states_at_fermi_level_per_eV_per_atom": 0.6, "unenhanced_sommerfeld_coefficient_mJ_per_K2_per_mol_of_atoms": 1.42, "density_g_per_cm3": 8.86, "volume_Å3_per_atom": 11.85, "magnetic_order": "ferromagnetic", "kind_of_order_is_decided_in_this_method": true, "net_moment_μB_per_formula_unit": 14.08, "dimensions_of_bonding": 3, "is_polar": false, "nearest_neighbours_Å": {"Fe–Fe": 2.45, "Fe–Ni": 2.52, "Ni–Pd": 2.57}, "neighbours": {"Fe1": "4 Fe (1 at 2.47, 2 at 2.56 and 1 at 2.67 Å), 6 Ni (4 at 2.53 and 2 at 2.56 Å) and 2 Pd at 2.58 Å [cuboctahedron]", "Fe2": "4 Fe (1 at 2.45, 2 at 2.56 and 1 at 2.69 Å), 6 Ni (4 at 2.52, 1 at 2.54 and 1 at 2.66 Å) and 2 Pd at 2.58 Å [anticuboctahedron]", "Ni1": "8 Fe (4 at 2.52 and 4 at 2.53 Å), 2 Ni at 2.56 Å and 2 Pd at 2.57 Å [cuboctahedron]", "Ni2": "8 Fe (2 at 2.52, 4 at 2.53 and 2 at 2.54 Å) and 4 Ni (2 at 2.56 and 2 at 2.57 Å) [anticuboctahedron]", "Ni3": "8 Fe (2 at 2.52, 4 at 2.56 and 2 at 2.66 Å), 2 Ni at 2.57 Å and 2 Pd at 2.61 Å [anticuboctahedron]", "Pd": "4 Ni (2 at 2.57 and 2 at 2.61 Å) and 8 Fe at 2.58 Å [cuboctahedron]"}, "lowest_mixture_of_other_formulas": [{"formula": "FeNi", "space_group": "P4/mmm", "share_of_atoms": 0.732, "formation_energy_eV_per_atom": -0.105, "structure_is_from": "the Materials Project"}, {"formula": "FePd2", "space_group": "I4/mmm", "share_of_atoms": 0.188, "formation_energy_eV_per_atom": -0.161, "structure_is_from": "Alexandria"}, {"formula": "Fe8Ni", "space_group": "I4/mmm", "share_of_atoms": 0.08, "formation_energy_eV_per_atom": -0.044, "structure_is_from": "Alexandria"}], "energy_above_that_mixture_meV_per_atom": 47}, "run_times": {"relaxation_and_ground_state": ["The learned potential PET-OMat, first guess at the structure, which DFT may not use (16 atoms): 13 s on 4 vCPUs (AMD EPYC).", "r²SCAN single point, 2 runs (16 atoms): 19 s (48 k-points, spin-polarised) and 20 s (180 k-points, light settings) on 4 vCPUs (Intel Xeon).", "r²SCAN single point, 36 runs (spin-polarised): from 9 s (16 atoms, 180 k-points, light settings) to 3.1 min (32 atoms, 224 k-points) on 16 vCPUs, summing to 23 min.", "r²SCAN relaxation, 4 runs (spin-polarised): from 28 s (16 atoms, 216 k-points, 6 steps) to 3.2 min (32 atoms, 224 k-points, 3 steps) on 16 vCPUs, summing to 6.4 min.", "r²SCAN single point (32 atoms, 90 k-points, spin-polarised, light settings): 98 s on 16 vCPUs (Intel Xeon).", "r²SCAN relaxation (32 atoms, 108 k-points, spin-polarised, 10 steps): 17 min on 16 vCPUs (Intel Xeon).", "r²SCAN single point with band energies (16 atoms, 448 k-points, bands at 228 k-points, spin-polarised): 71 s on 16 vCPUs (Intel Xeon).", "Together these used 13 vCPU-hours."]}}